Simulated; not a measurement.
{"fragment": "CH", "formula": "CH", "covered_by": "O*, 10 in the cell, or 9.7 a nm²", "face": "Ir(111)", "about": "Part of a network of reactions for the thermal atomic layer deposition of Ir on itself. The slab was cut from the crystal at rev-vdW-DF2's lattice (a = 3.859 Å), and is 11.1 Å thick, with its lowest 67% of atoms held. In rev-vdW-DF2's tests of this slab with Cl, CO and an adatom, a finer k-mesh than the energies' moved an energy of adsorption by up to 0.02 eV (1.0%), a wider cell (where the site was the same) by 0.05 eV (2.3%), and more held layers by 0.06 eV (2.9%), where the percentages are of those energies' mean size.", "method": "Plane-wave PAW DFT in our DFT code. rev-vdW-DF2 made the structures and vibrations, from starts that learned potentials proposed, and r²SCAN+rVV10, optB88-vdW and RPBE are single points on those structures. optB88-vdW is close kin to rev-vdW-DF2, so their agreement shows little. RPBE has no dispersion, so it binds large fragments too weakly, to the slab and to each other. A star marks what is adsorbed. Energies are electronic, with no zero-point energy unless they say so. PET-MAD ran with D3 dispersion. The slab is Ir96, with its lowest 64 atoms held, in a cell of 1.03 nm² by 27.5 Å, with a dipole correction. Its k-mesh is 2×2 shifted for structures and 3×3 shifted for energies, which are extrapolated from a Gaussian smearing of 0.2 eV. Each energy had a search for lower electronic states. rev-vdW-DF2's also tested for a magnet, and the other methods have spin only where it found one. In a bond or a structure the slab's atoms are marked (s) and the layer's (l), and z is from the slab's highest atom under the layer alone. Atoms count as bonded within 1.22 times the sum of their covalent radii plus 0.1 Å, and hollows of different stacking aren't told apart. Wavenumbers are with the slab held still, so by the reduced mass the stretch of a bond to one of its atoms is too low, by up to about half where that atom is much the lighter. The layer is held still too, so the stretch of a heavy atom's bond to one of its light atoms can be several times too low. The layer's copies are spectators, and whatever the equation names is added to them. Every structure has that same count, which stay whole on the slab but are arranged anew, and its energy is taken against the layer alone, as its own search arranged it, which needn't be the lowest way. What is added can squeeze the spectators into the rest of a small cell, which can cost more than on a wide face at this coverage. Only a metal atom that is added, bare or in a complex, may bond to spectators, and not if one of its ligands is their like. Any other bond to one counts as another species, and so as another step. Whether such a layer would form, or last at a process's temperature, isn't tested here.", "the_layer_alone_in_rev-vdW-DF2": {"copies_by_their_bonds": {"O to 3 Ir": 10}}, "known_errors": ["Against 9 binding energies of H, O and small molecules on Ru, Rh and Ir, derived from measurements, the mean absolute error was 0.33 eV (29% of the mean size) in rev-vdW-DF2, 0.49 (43%) in r²SCAN+rVV10, 0.33 (29%) in optB88-vdW and 0.29 (25%) in RPBE. In rev-vdW-DF2, all of them were too strong. RPBE's error is mostly that of NH₃ and two alkanes, which it binds too weakly or not at all. In rev-vdW-DF2, 7 differences between them of over 0.2 eV (0.61 on average) were 25% off, and 100% had the right sign. So rev-vdW-DF2 missed our pass mark (0.2 eV and 25%, with differences under 50% off and 85% right in sign). Trends between faces are barely tested. No measured case had a halogen, a precursor or a large ligand, or was on Mo or a compound.", "That check is of clean faces. Among spectators only two values were checked, water's binding among O on Ru and CO's barrier to burning among O on Rh (with 0.44 of a layer, against the measured 0.5), and the mean absolute error was 0.18 eV (20% of the mean size) in rev-vdW-DF2, 0.33 (37%) in r²SCAN+rVV10, 0.18 (21%) in optB88-vdW and 0.27 (30%) in RPBE. These are too few for a pass.", "A lower arrangement may exist. A fragment that is no step's reactant has seldom had such a start.", "Of 161 random states and tops on covered faces, a search twice as long from another seed found one lower by over 0.1 eV for 29 (18%), by 1.12 eV at most, and only a higher one for 25. It found one for 1 of the 2 that had none.", "In 14 random cases with no spin in the narrower cells, VASP's r²SCAN+rVV10 gave the saddles' heights over their two ends within 0.008 eV of this program's on average (1.0% of their mean size), and 0.04 eV at worst."], "search": "The learned potential PET-MAD relaxed 72 starts, and then 32 changes to the lowest. Some were set aside, as it bonded to a spectator (11 starts); a spectator rose out of contact with the slab (6 starts). Another learned potential relaxed the lowest again. DFT relaxed 5 of the proposed structures.", "reaction": "CH4(g) → CH* + 1.5 H2(g)", "its_energy_eV": {"covered": {"rev-vdW-DF2": 1.5, "r²SCAN+rVV10": 1.51, "optB88-vdW": 1.61, "RPBE": 1.95, "range": "0.45 eV, 27% of their mean size (0.11 eV without RPBE)", "signs": "agree"}, "clean": {"rev-vdW-DF2": 0.41, "r²SCAN+rVV10": 0.41, "optB88-vdW": 0.49, "RPBE": 0.82}}, "rise_from_the_clean_face_eV": {"rev-vdW-DF2": 1.09, "r²SCAN+rVV10": 1.09, "optB88-vdW": 1.12, "RPBE": 1.13, "range": "0.04 eV, 4% of their mean size (0.03 eV without RPBE)", "signs": "agree"}, "in_rev-vdW-DF2": {"bonded": "C to 3 Ir", "bonded_on_the_clean_face": "C to 3 Ir", "bonds_to_the_slab_Å": {"C1–Ir(s)": [2.0, 2.0, 2.01]}, "own_bonds_Å": {"C1–H2": 1.1}, "bader_charge_e": -0.21, "bader_charges_e": {"C1": -0.34, "H2": 0.13}, "work_function_eV": {"the_layer_alone": 6.36, "with_it": 6.09}, "wavenumbers_cm-1": "454 458 702 819 820 3039", "to_the_nearest_spectators_Å": ["C1–O(l) 3.08", "C1–O(l) 3.10", "C1–O(l) 3.12"], "structure_Å": "C1 0.00 0.00 1.27; H2 0.01 0.01 2.37; Ir(s) 1.32 -0.79 -0.02; Ir(s) 0.03 1.52 -0.03; Ir(s) -1.33 -0.74 -0.03; O(l) 0.05 3.08 1.29; O(l) 2.67 -1.57 1.29; O(l) -2.72 -1.52 1.26"}, "run_times": ["a search for a fragment's layers with the learned potential PET-MAD (114 atoms): 1,346 s on 16 vCPUs (AMD EPYC).", "anneals by molecular dynamics, and relaxations with a learned potential, and not DFT (106 atoms): 139 s on one shared H100.", "relaxations with a learned potential, and not DFT, 2 runs (106 to 108 atoms): 1 to 2 s each on one shared H100.", "rev-vdW-DF2 relaxation of a slab in our DFT code, 10 runs (106 to 108 atoms): 68 to 228 s each on 16 vCPUs (AMD EPYC, Intel Xeon).", "rev-vdW-DF2 single point on a slab in our DFT code, with a search for lower electronic states, 3 runs (106 to 108 atoms): 48 to 556 s each on 16 vCPUs (AMD EPYC, Intel Xeon).", "a search for a fragment's poses with the learned potential PET-MAD (98 atoms): 98 s on 16 vCPUs (AMD EPYC).", "a search for a fragment's poses among spectators with the learned potential PET-MAD (108 atoms): 436 s on 16 vCPUs (Intel Xeon).", "r²SCAN+rVV10 single point on a slab in our DFT code, with a search for lower electronic states, 2 runs (106 to 108 atoms): 225 to 809 s each on 16 vCPUs (AMD EPYC, Intel Xeon).", "optB88-vdW single point on a slab in our DFT code, with a search for lower electronic states, 2 runs (106 to 108 atoms): 71 to 95 s each on 16 vCPUs (AMD EPYC).", "RPBE single point on a slab in our DFT code, with a search for lower electronic states, 2 runs (106 to 108 atoms): 48 to 129 s each on 16 vCPUs (AMD EPYC, Intel Xeon).", "rev-vdW-DF2 force constants of an adsorbate by finite differences in our DFT code (108 atoms): 721 s on 16 vCPUs (Intel Xeon)."]}